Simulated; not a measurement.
{"material": "amorphous Ge₅₀As₁₄Te₂₆Se₁₀", "family": "selector and phase-change alloys", "design": {"base": "Ge", "second": "Te", "second_percent": 26, "third": "As", "third_percent": 14, "fourth": "Se", "fourth_percent": 10}, "nominal_atomic_percent": {"As": 14.0, "Ge": 50.0, "Se": 10.0, "Te": 26.0}, "method": "One cell of this glass, which learned potentials quenched from the melt and DFT then relaxed. One cell's values scatter about the glass's. The melts were cooled under a load, which was chosen to bring six trial glasses near their measured densities. So fast a quench leaves more disorder than a real glass has, and the composition may really crystallise or unmix. VASP then calculated the cells in r²SCAN+rVV10 at one k-point, without spin. A cell counts as relaxed if no force is over 0.15 eV/Å. A learned potential proposes how the ions follow a strain or a field, and directions in which it slides are pinned. That can leave one cell's modulus a fifth too high. The moduli are Voigt's averages, an upper bound. Neighbours are counted within 0.4 Å of the sum of their covalent radii but not across four-membered rings, and their means are over the atoms. The mean bond length averages each kind of bond's median. The formation energy is from the elements' crystals and molecules, whose runs had their own cutoff and k-meshes, with no correction. The electrons' responses are plain r²SCAN's. The spectrum is of independent electrons on a finer mesh, with the empty bands raised by HSE06's shift. Tauc's line is fitted where α is 100,000 to 400,000 per cm. The index is at 1550 nm, from that spectrum alone. The index leaves out the defects' absorption, below the Tauc gap or under 0.25 eV in r²SCAN. A nearly gapless cell's index can be a fifth from the others'.", "check_against_measurements": {"summary": "Against measurements on chalcogenide films and glasses, this method's mean error, and its root-mean-square error in a change, were: density 3% low and 4% (32 cases, and 1 with no value); Young's modulus 14% low and 20% (32 cases); index 7% high and 11% (18 cases); dielectric constant κ 4% high and 24% (8 cases, and 2 with no value); Tauc gap 22% low and 29% (27 cases). Over amorphous materials of all sorts, they were 1% high and 2% for 50 bond lengths, and 1% high and 13% for 53 coordination numbers. Between like materials the Tauc gap did no better than predicting no change. There were too few cases to judge dielectric constant κ. No formation energy or thermal conductivity was compared.", "properties": {"density": {"bar": "met", "least_change_taken_as_resolved": "10%"}, "Young's modulus": {"bar": "missed, with an error in a change of 20%, against a bar of 13% and 44% for predicting no change", "least_change_taken_as_resolved": "22%"}, "refractive index": {"bar": "missed, with an error in a change of 11%, against a bar of 3.5% and 22% for predicting no change", "least_change_taken_as_resolved": "13%"}, "mean bond length": {"bar": "missed, with an error in a change of 2.7% among films, against a bar of 2% and 22% for predicting no change", "least_change_taken_as_resolved": "4%"}, "mean coordination number": {"bar": "missed, with an error in a change of 13% (15% among films), against a bar of 10% and 69% for predicting no change", "least_change_taken_as_resolved": "17%"}}, "failed": {"Tauc gap, between like materials": "an error in a change of 29%, against a bar of 9% and 24% for predicting no change"}}, "atoms_in_the_cell": {"As": 14, "Ge": 50, "Se": 10, "Te": 26}, "density_g_per_cm3": 5.324, "youngs_modulus_gpa": 38.038, "mean_coordination": 3.2, "mean_bond_length_angstrom": 2.587, "formation_energy_ev_per_atom": 0.051, "refractive_index": 4.785, "tauc_gap_ev": 0.285, "bulk_modulus_gpa": 26.736, "shear_modulus_gpa": 15.06, "hse06_gap_between_levels_at_gamma_ev": 0.525, "failures": ["It gave no response to a field. Its gap in r²SCAN is under 0.25 eV, which is too narrow for a finite field."], "structure_from_the_learned_potential": {"cubic_cell_side_angstrom": 13.969, "positions_angstrom": {"As": [[2.929, 0.312, 9.402], [10.017, 4.065, 8.658], [9.564, 11.254, 10.306], [12.403, 13.715, 3.164], [12.398, 1.463, 13.425], [0.98, 10.964, 9.28], [0.265, 11.267, 0.846], [13.378, 11.796, 10.989], [11.277, 1.038, 10.415], [2.617, 10.911, 11.183], [13.502, 1.764, 9.565], [7.055, 10.947, 7.386], [0.318, 7.913, 10.207], [6.209, 12.569, 11.09]], "Ge": [[10.541, 6.8, 5.576], [0.474, 13.183, 5.421], [0.044, 2.861, 3.43], [3.307, 8.393, 6.899], [9.409, 8.745, 2.431], [4.374, 1.931, 13.117], [13.559, 5.688, 11.093], [3.242, 2.745, 1.582], [11.191, 0.747, 6.098], [1.617, 13.515, 1.108], [8.708, 3.283, 13.197], [7.767, 12.417, 9.209], [13.667, 1.1, 1.583], [1.41, 4.271, 12.091], [6.413, 2.047, 9.259], [0.304, 2.06, 11.914], [11.857, 5.803, 12.909], [4.196, 12.184, 9.809], [12.062, 11.653, 1.948], [8.435, 11.885, 12.664], [4.427, 1.484, 7.887], [2.308, 5.929, 2.05], [3.75, 12.413, 2.364], [9.093, 4.907, 6.469], [4.646, 13.842, 5.963], [6.522, 12.297, 5.404], [10.379, 1.286, 3.556], [10.305, 1.687, 8.266], [7.74, 5.167, 11.947], [0.341, 9.094, 13.265], [8.427, 2.999, 4.907], [5.011, 4.576, 6.192], [10.945, 3.438, 2.279], [12.667, 4.154, 9.294], [7.878, 10.808, 2.578], [4.73, 10.38, 8.138], [7.18, 12.643, 0.939], [7.684, 4.161, 9.654], [4.383, 8.886, 1.232], [6.905, 9.832, 12.903], [1.575, 12.947, 7.807], [13.312, 7.553, 7.948], [13.79, 8.127, 3.744], [9.484, 10.211, 6.279], [7.366, 2.667, 1.249], [11.465, 12.664, 9.731], [11.126, 3.566, 13.79], [5.407, 5.948, 13.008], [3.669, 8.691, 10.809], [6.139, 1.008, 11.473]], "Se": [[8.5, 1.236, 11.91], [8.035, 0.659, 8.028], [4.906, 10.924, 13.819], [5.483, 0.097, 1.903], [1.279, 4.142, 0.521], [2.161, 3.989, 3.748], [12.561, 4.74, 3.43], [3.224, 3.46, 7.317], [3.399, 11.746, 6.491], [5.998, 2.788, 4.955]], "Te": [[13.704, 1.792, 5.946], [2.819, 0.36, 4.151], [11.659, 9.902, 3.901], [11.869, 12.319, 7.147], [12.278, 9.392, 11.353], [5.496, 10.407, 3.859], [3.033, 6.818, 9.049], [6.283, 8.655, 10.631], [6.97, 7.861, 0.703], [6.871, 5.845, 7.756], [10.422, 10.689, 0.181], [2.17, 0.226, 12.56], [1.569, 9.98, 2.716], [0.625, 9.11, 6.284], [2.998, 7.522, 13.111], [4.926, 4.9, 1.565], [10.742, 7.975, 8.005], [3.915, 3.903, 11.316], [9.715, 6.924, 11.836], [13.754, 5.124, 7.13], [8.96, 12.409, 4.469], [9.168, 0.586, 1.309], [8.655, 4.62, 2.734], [8.256, 8.094, 4.926], [12.945, 7.337, 0.792], [4.193, 6.705, 4.954]]}}, "structure_relaxed_by_dft": {"cubic_cell_side_angstrom": 13.994, "positions_angstrom": {"As": [[2.872, 0.386, 9.475], [9.985, 4.17, 8.508], [9.559, 11.324, 10.422], [12.413, 13.764, 3.216], [12.607, 1.475, 13.441], [0.917, 11.029, 9.335], [0.229, 11.201, 0.881], [13.386, 11.835, 11.101], [11.403, 1.166, 10.432], [2.553, 10.96, 11.238], [13.74, 1.692, 9.679], [6.999, 10.843, 7.526], [0.273, 7.923, 10.216], [6.22, 12.7, 11.074]], "Ge": [[10.475, 6.686, 5.416], [0.45, 13.198, 5.458], [0.007, 2.817, 3.541], [3.345, 8.38, 6.915], [9.504, 8.859, 2.381], [4.629, 1.96, 13.341], [13.656, 5.609, 11.031], [3.266, 2.84, 1.679], [11.281, 0.8, 6.164], [1.617, 13.485, 1.163], [8.919, 3.22, 12.987], [7.799, 12.463, 9.197], [13.735, 1.116, 1.629], [1.559, 4.424, 12.241], [6.457, 2.064, 9.205], [0.495, 2.141, 11.998], [11.937, 5.742, 12.85], [4.144, 12.285, 9.906], [12.068, 11.713, 2.018], [8.266, 11.877, 12.656], [4.421, 1.454, 7.927], [2.186, 5.942, 2.216], [3.761, 12.347, 2.33], [8.957, 4.898, 6.359], [4.653, 13.8, 6.063], [6.487, 12.197, 5.539], [10.251, 1.176, 3.59], [10.38, 1.793, 8.283], [7.786, 5.086, 11.826], [0.294, 9.066, 13.274], [8.321, 3.032, 4.787], [4.897, 4.577, 6.157], [10.938, 3.332, 2.254], [12.804, 4.097, 9.18], [7.929, 10.898, 2.602], [4.643, 10.4, 8.324], [7.325, 12.729, 0.97], [7.709, 4.211, 9.476], [4.453, 8.851, 1.222], [6.807, 9.833, 12.906], [1.54, 13.018, 7.885], [13.371, 7.541, 7.921], [13.755, 8.171, 3.874], [9.47, 10.117, 6.239], [7.421, 2.681, 0.933], [11.463, 12.782, 9.878], [11.268, 3.514, 13.769], [5.408, 5.937, 12.934], [3.606, 8.707, 10.819], [6.281, 1.095, 11.491]], "Se": [[8.673, 1.062, 11.855], [8.115, 0.681, 8.002], [4.799, 10.875, 13.775], [5.486, 0.074, 1.734], [1.283, 4.086, 0.634], [2.153, 3.919, 3.848], [12.478, 4.659, 3.545], [3.17, 3.399, 7.368], [3.367, 11.76, 6.618], [5.936, 2.793, 4.922]], "Te": [[13.822, 1.804, 6.104], [2.889, 0.276, 4.181], [11.646, 10.006, 4.027], [11.768, 12.402, 7.279], [12.238, 9.411, 11.386], [5.553, 10.405, 3.826], [2.94, 6.809, 9.073], [6.217, 8.472, 10.722], [7.07, 7.97, 0.726], [6.742, 5.922, 7.594], [10.529, 11.025, 0.025], [2.334, 0.262, 12.735], [1.508, 10.071, 2.854], [0.651, 9.218, 6.339], [2.988, 7.538, 13.183], [4.827, 5.091, 1.579], [10.773, 7.877, 7.865], [4.075, 3.923, 11.435], [9.75, 6.867, 11.794], [13.969, 5.194, 7.005], [8.897, 12.5, 4.572], [9.213, 0.591, 1.156], [8.614, 4.591, 2.522], [8.229, 8.101, 4.785], [12.913, 7.285, 0.775], [3.939, 6.657, 4.881]]}}, "run_times": ["melt and quench on a learned NEP in LAMMPS, and an anneal on PET-MAD-S 1.6, 6 runs (100 atoms): 1,113 to 1,326 s each on 4 vCPUs (AMD EPYC).", "r²SCAN+rVV10 relaxation in VASP, 6 runs (100 atoms): 490 to 1,081 s each on 16 vCPUs (AMD EPYC, Intel Xeon).", "r²SCAN response to a field in VASP, 3 runs (100 atoms): 1,694 to 3,841 s each on 16 vCPUs (AMD EPYC, Intel Xeon).", "r²SCAN+rVV10 force constants in VASP, 3 runs (100 atoms): 385 to 641 s each on 16 vCPUs (AMD EPYC, Intel Xeon).", "r²SCAN+rVV10 elastic constants in VASP, 6 runs (100 atoms): 614 to 962 s each on 16 vCPUs (AMD EPYC, Intel Xeon).", "HSE06 levels in VASP, 4 runs (100 atoms): 155 to 221 s each on 16 vCPUs (AMD EPYC, Intel Xeon).", "r²SCAN optical spectrum in VASP, 4 runs (100 atoms): 437 to 682 s each on 16 vCPUs (AMD EPYC).", "r²SCAN response to a field in VASP, with no result: 71 s on 16 vCPUs (Intel Xeon)."]}